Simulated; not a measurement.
{"material": "monolayer GaSe on NiSi₂(111)", "family": "contacts to monolayer semiconductors", "design": {"channel": "GaSe", "contact": "NiSi2", "face": null}, "system": "monolayer GaSe on NiSi₂(111)", "channel": "GaSe", "contact": "NiSi₂", "contact_structure": "fluorite", "contact_face": "(111)", "method": "One unstrained sheet on a slab of the contact, relaxed in r²SCAN+rVV10 by our DFT code, with 0.1 eV of Gaussian smearing, from a structure that the learned potential PET-MAD had chosen and relaxed. The free sheet's HSE06 band edges, with spin–orbit shifts from r²SCAN in VASP, are placed by the electrostatic potential at the sheet's innermost atoms. The values are the cells' weighted mean.", "check_against_measurements": {"summary": "Against published spectra of 18 monolayers on clean conductors (such as those of Bruix et al.), hole barriers were 0.20 eV off (root mean square, and 0.64 at worst), and the change from one channel to another 0.13 eV off, while three monolayer transistors' electron barriers (Xing et al. and Liu et al.) were 0.16 to 0.63 eV under the calculated ones. The change from one contact to another is much less sure: in those spectra it was 0.23 eV off, no better than predicting no change (0.20), and in devices, mostly of thicker flakes that were calculated as one sheet, it was 0.34 eV off against 0.42, a gain that rests on one laboratory's series, with only 5 of 14 large calculated changes measured at half their size or more. One more measured contact gave no result, as its relaxation didn't settle. A later comparison, with one spectrum each of MoSSe, WSSe, PtTe₂, phosphorene, arsenene and PbI₂ (such as that of Sakano et al.), was worse: their hole barriers were 0.38 eV off (0.73 for phosphorene), and a change of channel 0.41 eV, against 0.73 for predicting none. Beyond those, only the dichalcogenides of Mo and W, PtSe₂, InSe and GaSe were compared. The other properties, the metallic compounds and most of the other contacts weren't.", "properties": {"electron barrier": {"bar": "missed, with an error of 0.23 eV in a change of contact in spectra, against 0.20 for predicting no change, though it met the bar in devices and, over all the spectra, for a change of channel", "least_change_taken_as_resolved": "0.45 eV"}, "hole barrier": {"bar": "missed, with an error of 0.23 eV in a change of contact in spectra, against 0.20 for predicting no change, though it met the bar in devices and, over all the spectra, for a change of channel", "least_change_taken_as_resolved": "0.45 eV"}}, "failed": {"a barrier's change between two contacts, against spectra": "an error in a change of 0.23 eV, against a bar of 0.40 and 0.20 for predicting no change, though it beat that against devices"}}, "limits": "This is an ideal, clean and static contact to an undoped sheet, unlike a metal that is evaporated straight onto one. The free sheet's edges are moved rigidly, which leaves out the contact's screening of the gap and the mixing of their states. Barriers read from transistors can be far lower. Only pure Fe, Co and Ni have spin, and no charge density wave is looked for, though a contact's free top layer can relax into one. The sheet can shift one thin slab's work function by up to about 0.3 eV.", "definitions": "The electron barrier is the sheet's conduction edge less the Fermi level, and the hole barrier the Fermi level less its valence edge. The spacing is between the two facing planes of atoms. The work of separation parts the two without letting either relax.", "free_sheet": {"structure": "GaSe type", "lattice_A": [3.75, 3.75], "ionisation_energy_eV": 6.312, "electron_affinity_eV": 3.324}, "values": {"electron_barrier_eV": 1.192, "hole_barrier_eV": 1.796, "work_function_of_slab_underside_eV": 4.576, "vacuum_level_change_on_adding_sheet_eV": -0.058, "rigid_work_of_separation_J_per_m2": 0.375, "spacing_between_outer_planes_A": 2.983}, "cells": [{"contact_thickness": "9 planes", "contact_strains": [-0.0134, -0.0134], "area_A2": 12.18, "weight": 0.5, "values": {"electron_barrier_eV": 1.193, "hole_barrier_eV": 1.795, "work_function_of_slab_underside_eV": 4.557, "vacuum_level_change_on_adding_sheet_eV": -0.038, "rigid_work_of_separation_J_per_m2": 0.371, "spacing_between_outer_planes_A": 2.984}, "largest_force_eV_per_A": 0.014, "structure_from_learned_potential": {"cell_A": [[3.75, 0.0, 0.0], [-1.875, 3.248, 0.0], [0.0, 0.0, 29.599]], "symbols": ["Ga", "Ga", "Se", "Se", "Si", "Ni", "Si", "Si", "Ni", "Si", "Si", "Ni", "Si"], "positions_A": [[-0.025, 2.183, 21.426], [-0.026, 2.17, 18.981], [-0.025, 4.349, 22.599], [-0.025, 4.335, 17.824], [-0.0, 0.001, 14.794], [-0.0, 2.163, 13.995], [1.874, 1.082, 13.255], [0.0, 2.165, 11.695], [1.875, 1.083, 10.896], [0.0, 0.0, 10.088], [1.875, 1.083, 8.53], [0.0, 0.0, 7.776], [0.0, 2.165, 7.0]]}, "structure_after_dft": {"cell_A": [[3.75, 0.0, 0.0], [-1.875, 3.248, 0.0], [0.0, 0.0, 29.599]], "symbols": ["Ga", "Ga", "Se", "Se", "Si", "Ni", "Si", "Si", "Ni", "Si", "Si", "Ni", "Si"], "positions_A": [[-0.022, 2.172, 21.318], [-0.022, 2.172, 18.887], [-0.022, 4.338, 22.478], [-0.022, 4.337, 17.722], [-0.003, -0.0, 14.737], [-0.003, 2.165, 14.004], [1.872, 1.082, 13.289], [0.0, 2.165, 11.725], [1.875, 1.083, 10.924], [0.0, 0.0, 10.134], [1.875, 1.083, 8.571], [0.0, 0.0, 7.845], [0.0, 2.165, 7.134]]}}, {"contact_thickness": "12 planes", "contact_strains": [-0.0134, -0.0134], "area_A2": 12.18, "weight": 0.5, "values": {"electron_barrier_eV": 1.191, "hole_barrier_eV": 1.797, "work_function_of_slab_underside_eV": 4.594, "vacuum_level_change_on_adding_sheet_eV": -0.077, "rigid_work_of_separation_J_per_m2": 0.379, "spacing_between_outer_planes_A": 2.982}, "largest_force_eV_per_A": 0.015, "structure_from_learned_potential": {"cell_A": [[3.75, 0.0, 0.0], [-1.875, 3.248, 0.0], [0.0, 0.0, 32.733]], "symbols": ["Ga", "Ga", "Se", "Se", "Si", "Ni", "Si", "Si", "Ni", "Si", "Si", "Ni", "Si", "Si", "Ni", "Si"], "positions_A": [[-0.019, 2.182, 24.561], [-0.021, 2.164, 22.116], [-0.019, 4.348, 25.733], [-0.02, 4.33, 20.96], [-0.0, 0.0, 17.928], [-0.001, 2.163, 17.124], [1.874, 1.082, 16.387], [0.0, 2.165, 14.834], [1.875, 1.083, 14.016], [0.0, 0.0, 13.233], [1.875, 1.083, 11.69], [0.0, 0.0, 10.909], [0.0, 2.165, 10.085], [3.75, 0.0, 8.531], [0.0, 2.165, 7.782], [1.875, 1.083, 7.0]]}, "structure_after_dft": {"cell_A": [[3.75, 0.0, 0.0], [-1.875, 3.248, 0.0], [0.0, 0.0, 32.733]], "symbols": ["Ga", "Ga", "Se", "Se", "Si", "Ni", "Si", "Si", "Ni", "Si", "Si", "Ni", "Si", "Si", "Ni", "Si"], "positions_A": [[-0.018, 2.171, 24.466], [-0.017, 2.171, 22.035], [-0.018, 4.336, 25.626], [-0.017, 4.336, 20.869], [-0.002, 0.0, 17.887], [-0.002, 2.165, 17.128], [1.873, 1.082, 16.414], [0.0, 2.165, 14.853], [1.875, 1.083, 14.043], [0.0, 0.0, 13.251], [1.875, 1.083, 11.719], [0.0, 0.0, 10.918], [0.0, 2.165, 10.118], [3.75, 0.0, 8.559], [0.0, 2.165, 7.832], [1.875, 1.083, 7.099]]}}], "run_times": ["starting structure from the learned potential PET-MAD, 2 runs (13 to 16 atoms): 23 to 26 s each on 16 vCPUs (AMD EPYC).", "r²SCAN+rVV10 relaxation in our DFT code, 2 runs (13 to 16 atoms): 53 to 64 s each on 16 vCPUs (AMD EPYC).", "r²SCAN+rVV10 single point in our DFT code, 2 runs (13 to 16 atoms): 49 to 62 s each on 16 vCPUs (AMD EPYC).", "r²SCAN+rVV10 single points on the whole and its two parts in our DFT code, 2 runs (13 to 16 atoms): 34 to 48 s each on 16 vCPUs (AMD EPYC)."]}